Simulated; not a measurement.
{"material": "amorphous B₅₀Si₅₀ oxynitride with 15% N", "nominal_atomic_percent": {"B": 19.03, "N": 9.29, "O": 52.65, "Si": 19.03}, "how_its_cells_were_made": "The learned potential PET-MAD-S 1.6 cooled 6 melts of about 100 atoms (starting temperature 3800 to 4500 K) at 100 to 120 K/ps, with its pressure corrected to DFT's, to 45% of their starting temperature, and then to 300 K in a few ps. VASP, in r²SCAN+rVV10 without spin, then relaxed each glass's atoms and volume at 0 K. Springs kept the hot anions from pairing. So fast a quench leaves more disorder than a real glass has, and the composition may really crystallise or unmix.", "caution": "Some of these results are doubtful; see the notes after them.", "cell": "Number 1 of 6. One cell's values scatter about the glass's.", "atoms_in_the_cell": {"B": 19, "N": 9, "O": 53, "Si": 19}, "structure": {"method": "A learned potential's quench, last relaxed in r²SCAN+rVV10 by our DFT code.", "cubic_cell_side_angstrom": 10.995, "positions_angstrom": {"B": [[0.88, 5.44, 0.92], [0.84, 5.05, 6.11], [5.95, 0.32, 1.31], [8.55, 9.17, 7.03], [1.62, 6.91, 2.65], [4.77, 4.28, 6.91], [7.64, 5.84, 10.09], [2.49, 9.95, 7.63], [9.02, 10.48, 3.11], [7.91, 4.5, 2.95], [2.47, 10.94, 5.42], [5.03, 1.59, 2.97], [0.72, 6.61, 7.88], [1.12, 3.16, 1.88], [4.28, 7.86, 4.21], [4.78, 7.88, 1.87], [10.83, 1.56, 0.79], [3.3, 3.5, 3.09], [9.63, 6.51, 0.19]], "N": [[6.02, 4.06, 6.42], [10.38, 6.36, 8.15], [5.29, 6.79, 4.44], [0.82, 4.02, 0.71], [1.27, 6.38, 6.52], [4.2, 8.62, 2.98], [5.01, 0.25, 2.33], [3.47, 7.89, 5.42], [6.84, 0.71, 0.47]], "O": [[1.71, 6.55, 3.95], [7.68, 5.76, 8.72], [8.42, 0.66, 3.49], [1.4, 3.93, 6.65], [8.75, 5.52, 10.83], [9.52, 1.21, 0.82], [8.8, 10.16, 10.39], [8.69, 9.79, 1.98], [1.23, 8.17, 2.35], [9.68, 9.49, 6.43], [4.86, 6.52, 1.91], [0.57, 1.67, 10.61], [3.86, 2.26, 2.88], [8.48, 1.56, 9.4], [3.92, 3.35, 7.49], [10.81, 4.88, 5.2], [1.88, 5.96, 1.7], [6.5, 6.29, 10.69], [10.4, 3.42, 9.21], [6.14, 2.05, 3.57], [1.97, 3.8, 9.31], [1.18, 10.31, 7.9], [0.46, 1.97, 1.96], [9.12, 7.78, 0.3], [9.97, 9.92, 3.92], [8.82, 5.36, 3.51], [8.11, 2.84, 5.06], [1.26, 0.59, 5.61], [3.16, 9.07, 8.43], [10.93, 6.33, 0.49], [7.4, 9.88, 7.29], [9.71, 7.39, 4.85], [3.14, 10.43, 6.52], [8.51, 3.27, 7.52], [5.22, 8.48, 0.73], [4.11, 7.08, 9.77], [6.32, 8.55, 9.41], [8.46, 5.45, 6.19], [0.03, 9.73, 0.7], [1.96, 3.59, 2.87], [8.21, 7.83, 7.48], [2.47, 10.34, 1.68], [1.59, 6.98, 8.88], [4.15, 5.56, 6.84], [1.93, 1.74, 7.87], [6.61, 4.87, 2.84], [2.24, 8.51, 10.88], [4.05, 4.55, 3.49], [8.28, 3.23, 2.58], [3.08, 10.83, 4.2], [5.64, 7.74, 6.98], [10.34, 1.31, 7.5], [0.94, 8.78, 5.24]], "Si": [[9.52, 5.78, 4.88], [9.47, 2.35, 8.42], [2.73, 7.91, 9.48], [1.85, 7.41, 5.33], [7.76, 2.11, 3.64], [0.7, 3.25, 10.17], [5.51, 7.54, 10.42], [3.65, 10.27, 2.8], [0.84, 0.77, 7.2], [8.86, 6.21, 7.71], [7.56, 3.7, 6.32], [10.35, 8.88, 5.06], [6.66, 8.52, 7.87], [4.67, 6.83, 6.05], [9.45, 9.33, 0.61], [5.24, 5.62, 3.22], [1.48, 9.19, 1.11], [8.35, 0.7, 10.76], [2.35, 3.29, 7.81]]}}, "density": {"method": "The volume that VASP's r²SCAN+rVV10 gave after the learned potential's quench.", "known_error": "It was 4% from the measured density (root mean square) in 45 oxide glasses and dense films.", "g_per_cm3": 2.14}, "thermal_conductivity": {"method": "Calculated by the harmonic theory of Allen and Feldman, in r²SCAN+rVV10 without spin, by our plane-wave PAW DFT code. That relaxed the cell's atoms again at its volume, to 0.003 eV/Å, and found its force constants by perturbation theory, at 500 eV and Γ. They were interpolated to 4×4×4 wavevectors, with the long-ranged forces of the Born charges. A mode's diffusivity sums its couplings to the others by the heat flux, and we gave that sum's delta function a Gaussian's standard deviation of 1.8 meV, which is four spacings of the lower half of the modes. The modes have Bose–Einstein statistics, and the structure is frozen at every temperature. Anharmonicity, the long free paths of sound waves, any electrons' heat and a film's interfaces are left out.", "known_error": "It usually reads low, and it failed its check on films. For about 55 bulk oxide glasses at room temperature, it gave a median 0.8 of the measured value, and 0.65 to 1.1 for eight in ten. About a quarter of those were measured as diffusivities, which we multiplied by our own heat capacities. For 19 oxide and nitride films the median was 0.8 too, but that range was 0.5 to 1.6, and it predicted the changes between one laboratory's films no better than assuming none. In–Zn and In–Ga–Zn oxides read 0.45 to 0.75, and no oxide of Hf or Zr could be checked. Other temperatures are nearly unchecked, and the cold values can be much lower still, as Si₃N₄'s was at 100 K.", "at_300_k_w_per_m_k": 0.777, "along_x_y_and_z_at_300_k_w_per_m_k": [0.888, 0.647, 0.796], "by_temperature_w_per_m_k": {"100 K": 0.374, "150 K": 0.522, "200 K": 0.63, "250 K": 0.713, "300 K": 0.777, "400 K": 0.87, "500 K": 0.932, "600 K": 0.976}}, "dielectric_response": {"method": "Perturbation theory in r²SCAN+rVV10 by our DFT code, on a shifted 2×2×2 mesh, with the ions' part from the harmonic modes at Γ. One soft mode can dominate that part in a cell.", "known_error": "These weren't themselves checked against measurements. In 356 oxide cells both constants were a median 2% above those of a method in VASP, whose static constant erred by about 25% against measured oxides. That one was 1.6 to 1.8 times too high for five of nine films with much La or Zr, and only 0.4 to 0.6 of the four highest measured constants, those of Nb₂O₅, SrTa₂O₆, LaLuO₃ and a bismuth borate.", "electronic_dielectric_constant": 2.35, "static_dielectric_constant": 4.16, "mean_born_charges_e": {"B": 2.16, "N": -1.9, "O": -1.63, "Si": 3.29}}, "notes_on_the_results": {"caution": ["In this cell, as last relaxed in r²SCAN+rVV10 by our DFT code, boron has only two neighbours within 2 Å at 1 of 19 sites. The learned potential's fast quench often leaves such atoms, which a real glass needn't have. In r²SCAN+rVV10, cells with them typically have a harmonic mode at 1,800 to 2,100 cm⁻¹, which cells without them lack."]}, "run_times": ["r²SCAN+rVV10 relaxation, perturbation theory with a field and Allen–Feldman sums in our DFT code (100 atoms): 482 s on 16 vCPUs (AMD EPYC)."]}